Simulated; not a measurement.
{"formula": "Mn2O3", "space_group": "Pbca", "property": "a calculation that gave no result", "of": "relaxed structure and ground state", "method": {"name": "vdW-DF-cx", "program": "VASP 6.6.1", "in_general": "The crystal is relaxed with density functional theory in VASP, a plane-wave PAW code, using vdW-DF-cx, a nonlocal van der Waals functional, with spin. DFT starts from a learned potential's guess (PET-MAD or PET-OMat) where that lies near the starting structure, and from the starting structure too where the guess goes far. A few collinear magnetic orders are tried wherever a moment survives, and the relaxation keeps the starting symmetry unless such an order lowers it. All this is at 0 K, for perfectly ordered crystals, without zero-point energy, spin–orbit coupling or a Hubbard U. VASP gives the energies, forces and stresses, and our own optimiser moves the atoms and the cell, with the stress corrected for the finite cutoff."}, "notes": ["Its times may leave out other runs that it had begun."], "structure": {"relaxed_in": null, "starting_structure": "a measured one from the Crystallography Open Database", "before_relaxation": {"space_group": "Pbca", "cell": {"a": 9.405, "b": 9.423, "c": 9.416}, "sites": [["Mn", "4a", 0, 0, 0], ["Mn", "4b", 0, 0, 0.5], ["Mn", "8c", 0.0059, 0.2475, 0.2152], ["Mn", "8c", 0.2147, 0.0013, 0.753], ["Mn", "8c", 0.2456, 0.7149, 0.0046], ["O", "8c", 0.0805, 0.6276, 0.1492], ["O", "8c", 0.0851, 0.1299, 0.8557], ["O", "8c", 0.1241, 0.6469, 0.4196], ["O", "8c", 0.1343, 0.1471, 0.5869], ["O", "8c", 0.1443, 0.5824, 0.8745], ["O", "8c", 0.1503, 0.0847, 0.133]]}}, "notes_on_the_results": {"notes": ["It was stopped before it finished."]}, "run_times": {"this_calculation": ["The learned potential PET-OMat, first guess at the structure, which DFT may not use (80 atoms): 12 s on 4 vCPUs (Intel Xeon).", "VASP, vdW-DF-cx single point, 11 runs (80 atoms, spin-polarised): from 26 min (3×3×3 k-mesh, light settings) to 2.5 h (54 k-points) on 32 vCPUs, summing to 10 h.", "The learned potential PET-OMat, finite-difference Hessian to precondition DFT's relaxation, 4 runs (80 atoms): 19 to 49 s each on 4 vCPUs (AMD EPYC), summing to 2.1 min.", "VASP, vdW-DF-cx relaxation, 2 runs (80 atoms, spin-polarised): 5.3 h (54 k-points, 4 steps) and 6.6 h (36 k-points, 8 steps) on 32 vCPUs.", "VASP, vdW-DF-cx relaxation, unfinished, 2 runs (80 atoms, 36 k-points, spin-polarised): 10 h each on 32 vCPUs (AMD EPYC).", "VASP, vdW-DF-cx single point with band energies, unfinished (80 atoms, 54 k-points, spin-polarised): 10 h on 32 vCPUs (AMD EPYC).", "Together these used 1676 vCPU-hours."]}}